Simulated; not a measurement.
{"formula": "PtGa2Al8", "space_group": "C2/m", "property": "electric field gradients and quadrupole couplings", "method": {"name": "r²SCAN", "program": "dft", "known_error": "These runs use's own PAW data, which differ from the ground state's."}, "notes": ["The gradients are for atoms at rest. Vzz is the tensor's principal value of largest size. A coupling is the size of eQVzz/h, for the isotope's tabulated quadrupole moment Q (Stone, IAEA, INDC(NDS)-0833, 2021). A site's number counts its element's sites in the structure's order.", "Spin–orbit coupling is left out, which can move the gradients at and beside Pt. In our tests it moved some heavy elements' by next to nothing, and Bi's in Bi₂Se₃ by over half.", "We haven't compared a gradient at Pt with measurement, so the known error doesn't cover it."], "caution": "Some of these results are doubtful; see the notes after them.", "values": {"sites": {"Pt": {"Vzz_1e21_V_per_m2": 5.18, "asymmetry": 0.19, "Vzz_axis": "at 87° to its shortest bond (to Al)"}, "Ga": {"Vzz_1e21_V_per_m2": 4.75, "asymmetry": 0.02, "isotope": "69Ga", "quadrupole_coupling_size_MHz": 19.7, "highest_NQR_line_MHz": 9.83}, "Al1": {"Vzz_1e21_V_per_m2": -2.73, "asymmetry": 0.09, "isotope": "27Al", "quadrupole_coupling_size_MHz": 9.69, "highest_NQR_line_MHz": 2.9}, "Al2": {"Vzz_1e21_V_per_m2": -1.53, "asymmetry": 0.11, "isotope": "27Al", "quadrupole_coupling_size_MHz": 5.43, "highest_NQR_line_MHz": 1.62}, "Al3": {"Vzz_1e21_V_per_m2": -1.54, "asymmetry": 0.64, "isotope": "27Al", "quadrupole_coupling_size_MHz": 5.47, "highest_NQR_line_MHz": 1.54}, "Al4": {"Vzz_1e21_V_per_m2": 3.25, "asymmetry": 0.18, "isotope": "27Al", "quadrupole_coupling_size_MHz": 11.5, "highest_NQR_line_MHz": 3.44}}}, "structure": {"cell": {"a": 15.749, "b": 4.443, "c": 5.467, "beta": 98.46}, "sites": [["Pt", "2a", 0, 0, 0], ["Ga", "4i", 0.3388, 0, 0.4651], ["Al", "4i", 0.1238, 0, 0.7667], ["Al", "4i", 0.1473, 0, 0.272], ["Al", "4i", 0.2928, 0, 0.9763], ["Al", "4i", 0.5025, 0, 0.7501]], "relaxed_in": "r²SCAN", "starting_structure": "a calculated one from the Alexandria database"}, "ground_state": {"method": "r²SCAN", "program": "dft", "energy_above_hull_meV_per_atom": 137, "magnetic_order": "none"}, "notes_on_the_results": {"notes": ["At Pt, a coarser mesh of k-points changes the gradient by 5%.", "By Löwdin's projections in the DFT code, Pt's d orbitals hold 9.00 electrons, and dxy + dx²−y² − (dxz + dyz)/2 − dz² is −0.05, with z along the axis of Vzz. These counts move charge from anions to cations, so they compare only between sites with like neighbours, and to about 0.03 electron. A positive imbalance makes Vzz more positive, but uneven p orbitals, which aren't counted, often outweigh it.", "The gradient at Pt is what is left of large parts that cancel.", "At Ga, Al1, Al2, Al3 and Al4, a coarser mesh of k-points may change the gradient by up to a quarter, or by 0.04 × 10²¹ V/m² where it is small."]}, "run_times": {"this_property": ["r²SCAN single point with electric field gradients (11 atoms, 1,120 k-points): 51 s on 4 vCPUs (Intel Xeon).", "r²SCAN single point with electric field gradients on a coarser k-mesh as a check (11 atoms, 540 k-points): 41 s on 4 vCPUs (Intel Xeon).", "r²SCAN single point (11 atoms, 540 k-points): 11 s on 16 vCPUs (AMD EPYC).", "Together these used 9.1 vCPU-minutes."]}}